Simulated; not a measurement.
{"formula": "Bi2MgO4", "space_group": "C2/m", "property": "point defect", "of": {"defect": "interstitial H"}, "method": {"name": "HSE06 supercell at one k-point, with the atoms held where r²SCAN left them after a search in PBEsol, and corrected for its size", "program": "VASP 6.6.1, with our DFT code for the band gap and the permittivities, and pydefect 0.10.1 for the correction", "known_error": "Hydrogen's levels were 0.09 eV from measured ones on average in eight semiconductors, though in wide gaps it came out deep where a shallow state is also seen."}, "notes": ["Charges from +1 to −1 were calculated, in a supercell of 56 atoms whose images lie 9.5 Å apart. There, at one mean-value k-point, away from Γ, VASP relaxed eleven defect structures with PBEsol, and then, with r²SCAN, the best at each charge that the defect held. A relaxation stops, often at its first step in the second functional, once it is predicted to gain under 4 meV more in the first or 8 meV in the second, and that gain is counted. One that runs out of steps may have up to 50 meV left. The size correction (after Kumagai and Oba) uses a static permittivity of 8 to 42 by axis.", "Only its likeliest places were calculated, so a lower one may have been missed. Only the nearest neighbours are listed, so longer bonds may be left out.", "In such a compound of Bi, HSE06's gap may be too wide as well as too narrow, and the levels' depths err with it."], "caution": "The crystal's structure or ground state is in some doubt; see the notes after the results.", "structure": {"cell": {"a": 10.306, "b": 3.365, "c": 6.701, "beta": 115.17}, "sites": [["Bi", "4i", 0.2051, 0, 0.2265], ["Mg", "2c", 0, 0, 0.5], ["O", "4i", 0.1679, 0, 0.8056], ["O", "4i", 0.3779, 0, 0.5502]], "relaxed_in": "r²SCAN", "starting_structure": "a calculated one from the Materials Project"}, "values": {"host_band_gap_eV": 3.23, "stable_charges": [1, -1], "transition_levels": [{"charges": "+1/-1", "above_valence_band_eV": 2.95, "below_conduction_band_eV": 0.28}]}, "ground_state": {"method": "r²SCAN", "program": "our DFT code", "energy_above_hull_meV_per_atom": 49, "magnetic_order": "none"}, "notes_on_the_results": {"notes": ["VASP then ran HSE06 on four of the defect's structures and on the perfect cell, with the atoms held. Those are the states that were stable in r²SCAN or might become so, and the hybrid hasn't tested any other charge. The valence-band top is the perfect cell's highest level, moved by r²SCAN's step from its k-point to the true top, and the gap of 3.2 eV is HSE06's by our DFT code. These values leave out spin–orbit coupling, which narrows the ground state's gap by 0.08 eV.", "As the Fermi level rises through the gap, the defect's charge goes from +1 to −1. (+1/−1) lies 2.95 eV above the valence-band top and 0.28 eV below the conduction-band bottom. It takes more than one electron at once (negative U), and there the charge 0 lies 0.26 eV higher by a hydrogen-like estimate.", "Counting from the valence-band top, the study from r²SCAN's energies, in the same gap, has (+1/−1) at 2.79 eV.", "At a charge of +1, it has 1 O at 0.97 Å. At a charge of −1, it has 4 Bi at 2.52 to 2.57 Å and 7 O at 2.70 to 3.07 Å.", "The remaining notes are on the crystal's structure and ground state.", "The crystal's relaxation began in space group C2/m with 14 atoms in the primitive cell, and ended within 0.03 Å of a smaller cell in that group.", "Another structure of this formula, one built by analogy with a form of MgSb₂O₄, in space group P4_2/mbc, lies 39 meV per atom below the crystal.", "Without spin–orbit coupling, a wide gap in r²SCAN of an oxide of Bi is typically within about 10% of the measured edge of absorption."]}, "run_times": {"this_property": ["Our DFT code, r²SCAN single point, 2 runs (7 atoms): 7 s (108 k-points) and 19 s (450 k-points) on 4 vCPUs.", "Our DFT code, HSE06 single point with band energies (7 atoms, 108 k-points, bands at 3 k-points): 45 s on 16 vCPUs (Intel Xeon).", "Our DFT code, r²SCAN single point with band energies (7 atoms, 225 k-points, bands at 4 k-points): 9 s on 4 vCPUs (Intel Xeon Platinum 8488C).", "Our DFT code, r²SCAN DFPT Γ-point phonons, permittivity and Born charges with their ground state (7 atoms, 108 k-points, further k-points of its own for the field's response): 13 s on 16 vCPUs (AMD EPYC).", "pydefect, finite-size charge corrections, 19 runs: 2 to 4 s each on 4 vCPUs (AMD EPYC), summing to 50 s.", "Its runs, timed or not, include those on the perfect crystal, and the semilocal search for the defect's structures."]}}